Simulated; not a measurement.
{"formula": "C18H12Cl2N2O", "space_group": "P-1", "property": "orbital make-up of the electronic states", "method": {"name": "r²SCAN+rVV10, with Löwdin's projections of the states", "program": "our DFT code", "known_error": "In our tests on 61 crystals, our DFT code and VASP agreed within 0.05 eV on a centre and 1 point on a share nine times in ten, but another choice of orbitals often changes a share by 10 to 60% of itself, and typically moves a centre by 0.1 eV, or by 0.3 for an early metal's d and 0.7 for a metal's p."}, "notes": ["Our DFT code projects the states on free atoms' orbitals, made orthogonal by Löwdin's method, and our own script averages over energy, so counts and shares are approximate.", "A shell's centre is the mean energy of the middle 80% of its filled states, over all its element's atoms, and its marks are the means around their 10% and 90% points. Its count includes its share of the bonds, so a formally empty shell has one too.", "Energies are from the valence-band top, and states are counted down to −12 eV. A shell may have gaps between its marks, so its centre is a mean and needn't be a level. Weight in a distant band can pull a mark far out, and the centre too.", "The shares of the highest filled and the lowest empty state are means over any states that are degenerate with them. Those within 0.3 eV can differ, since a flatter band nearby can outweigh that state.", "The rest of the states lies in shells that aren't named, such as most elements' outer s, or in no orbital, as between the atoms.", "The remaining notes are on the crystal's structure and ground state.", "In a crystal of molecules, the gap in r²SCAN+rVV10 was typically 35 to 45% narrower than by G₀W₀ in our tests."], "caution": "Some of these results are doubtful; see the notes after them.", "structure": {"cell": {"a": 9.419, "b": 9.33, "c": 9.449, "alpha": 89.45, "beta": 117.24, "gamma": 90.62}, "sites": [["C", "2i", 0.0349, 0.1982, 0.1761], ["C", "2i", 0.0456, 0.7879, 0.542], ["C", "2i", 0.0844, 0.1582, 0.0649], ["C", "2i", 0.0911, 0.2542, 0.4535], ["C", "2i", 0.1435, 0.2045, 0.3381], ["C", "2i", 0.1417, 0.9068, 0.6322], ["C", "2i", 0.2052, 0.492, 0.988], ["C", "2i", 0.2089, 0.5542, 0.1222], ["C", "2i", 0.2442, 0.1255, 0.1163], ["C", "2i", 0.2744, 0.4933, 0.7647], ["C", "2i", 0.3026, 0.1666, 0.3867], ["C", "2i", 0.2998, 0.4457, 0.5489], ["C", "2i", 0.2888, 0.5534, 0.9124], ["C", "2i", 0.2988, 0.6785, 0.1826], ["C", "2i", 0.3542, 0.1276, 0.2768], ["C", "2i", 0.3564, 0.5352, 0.6765], ["C", "2i", 0.3824, 0.6755, 0.9788], ["C", "2i", 0.3888, 0.738, 0.1142], ["H", "2i", 0.0011, 0.1552, 0.9393], ["H", "2i", 0.0881, 0.7713, 0.8633], ["H", "2i", 0.0808, 0.7338, 0.4625], ["H", "2i", 0.0909, 0.9734, 0.6936], ["H", "2i", 0.1346, 0.3962, 0.9385], ["H", "2i", 0.1402, 0.5084, 0.1776], ["H", "2i", 0.3259, 0.4388, 0.4496], ["H", "2i", 0.3865, 0.1662, 0.5121], ["H", "2i", 0.444, 0.6194, 0.7024], ["H", "2i", 0.4779, 0.0995, 0.3148], ["H", "2i", 0.4494, 0.7246, 0.9234], ["H", "2i", 0.461, 0.8332, 0.1644], ["O", "2i", 0.2721, 0.939, 0.6404], ["N", "2i", 0.1727, 0.3861, 0.6939], ["N", "2i", 0.1897, 0.3561, 0.5626], ["Cl", "2i", 0.3066, 0.0835, 0.9756], ["Cl", "2i", 0.2947, 0.7626, 0.344]], "relaxed_in": "r²SCAN+rVV10", "starting_structure": "a measured one from the Crystallography Open Database"}, "values": {"filled_shells": {"C 2p": {"electrons_per_atom": 2.8, "centre_eV": -5.01, "lower_mark_eV": -9.7, "upper_mark_eV": -1.1}, "H 1s": {"electrons_per_atom": 0.7, "centre_eV": -6.14, "lower_mark_eV": -10.0, "upper_mark_eV": -3.2}, "O 2p": {"electrons_per_atom": 4.6, "centre_eV": -3.13, "lower_mark_eV": -6.4, "upper_mark_eV": -0.4}, "N 2p": {"electrons_per_atom": 3.2, "centre_eV": -4.84, "lower_mark_eV": -10.4, "upper_mark_eV": -0.9}, "Cl 3p": {"electrons_per_atom": 5.1, "centre_eV": -3.3, "lower_mark_eV": -6.6, "upper_mark_eV": -1.5}}, "shares_within_0.3_eV_of_the_valence_band_top_percent": {"C 2p": 67, "N 2p": 15, "O 2p": 9, "Cl 3p": 7, "H 1s": 1, "the rest": 1}, "shares_within_0.3_eV_of_the_conduction_band_bottom_percent": {"C 2p": 77, "O 2p": 13, "N 2p": 5, "Cl 3p": 1, "the rest": 3}, "shares_of_the_highest_filled_state_percent": {"C 2p": 72, "N 2p": 12, "Cl 3p": 9, "O 2p": 6, "the rest": 1}, "shares_of_the_lowest_empty_state_percent": {"C 2p": 77, "O 2p": 13, "N 2p": 5, "Cl 3p": 1, "the rest": 3}}, "ground_state": {"method": "r²SCAN+rVV10", "program": "our DFT code", "energy_above_hull_meV_per_atom": 331, "magnetic_order": "none"}, "notes_on_the_results": {"notes": ["What a shell has below the lowest energy that is counted, as in the 2s bands of N, O and F, is left out, so its count can be short. That limit may run through a band here, so the marks and centres of H 1s and N 2p may depend on it.", "The remaining notes are on the crystal's structure and ground state.", "Its volume ends 8% smaller than in the measured structure from which it began. The calculation leaves out thermal and zero-point expansion."]}, "run_times": {"this_property": ["Our DFT code, r²SCAN+rVV10 single point with density of states (70 atoms, 3×3×3 k-mesh, 294-point k-mesh for the density of states): 4.5 min on 16 vCPUs (Intel Xeon)."]}}